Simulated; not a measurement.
{"step": "SiH2N(C(CH3)(NCH3))(CH3)* → SiHN(C(CH3)(NCH3))(CH3)* + H*", "face": "Cu(111)", "about": "Part of a network of reactions for the thermal atomic layer deposition of Cu on itself. The slab was cut from the crystal at rev-vdW-DF2's lattice (a = 3.608 Å), and is 6.2 Å thick, with its lowest 50% of atoms held. In rev-vdW-DF2's tests of this slab with Cl, CO and an adatom, a finer k-mesh than the energies' moved an energy of adsorption by up to 0.02 eV (1.4%), a wider cell (where the site was the same) by 0.03 eV (2.2%), and more held layers by 0.04 eV (3.0%), where the percentages are of those energies' mean size.", "method": "Plane-wave PAW DFT in our DFT code. rev-vdW-DF2 made the structures and vibrations, from starts that learned potentials proposed, and r²SCAN+rVV10, optB88-vdW and RPBE are single points on those structures. optB88-vdW is close kin to rev-vdW-DF2, so their agreement shows little, and RPBE has no dispersion, so it binds large fragments too weakly. A star marks what is adsorbed. Each fragment is alone in its cell on a clean face, where a film that grows is crowded and rough. Energies are electronic, with no zero-point energy unless they say so. The slab is Cu64, with its lowest 32 atoms held, in a cell of 0.90 nm² by 25 Å, with a dipole correction. Its k-mesh is 2×2 shifted for structures and 4×4 shifted for energies, which are extrapolated from a Gaussian smearing of 0.2 eV. Each energy had a search for lower electronic states. rev-vdW-DF2's also tested for a magnet, and the other methods have spin only where it found one. Wavenumbers are with the slab held still, so by the reduced mass the stretch of a bond to one of its atoms is too low, by up to about half where that atom is much the lighter. Reactants and products are each at their lowest found, and apart, from runs that aren't among those timed here. Atoms count as bonded within 1.22 times the sum of their covalent radii plus 0.1 Å, and hollows of different stacking aren't told apart.", "search": "The learned potential PET-MAD began 18 scans and 40 guesses with the bonds half made, and refined the lowest, which it also tried at 24 other places. Another learned potential climbed from 32 copies of the lowest tops. DFT tried 4 of the lowest paths, and a lower one may exist. Moves between sites and conformers are taken to be faster than the step. One calculator jumped between all these structures, which is the likely cause of any warning on its trajectory's energy.", "known_errors": ["Against 15 barriers of small molecules on Ru, Rh, Ir and NiAl, derived from measurements (three are those of functionals that match molecular beams, one of them RPBE), the mean absolute error was 0.41 eV (46% of the mean size) in rev-vdW-DF2, 0.50 (55%) in r²SCAN+rVV10, 0.35 (39%) in optB88-vdW and 0.16 (18%) in RPBE. On average rev-vdW-DF2 put the 7 from the gas 0.56 eV (77%) too low, the 5 splittings on the surface 0.29 eV (31%) too low and the 3 recombinations 0.28 eV (22%) too high. In rev-vdW-DF2, 29 differences between them of over 0.2 eV (0.87 on average) were 58% off, and 86% had the right sign. So rev-vdW-DF2 missed our pass mark (0.2 eV and 25%, with differences under 50% off and 85% right in sign). RPBE met it. Trends between faces are barely tested. No measured case had a halogen, a precursor or a large ligand, or was on Mo or a silicide.", "A random 162 steps were searched again on PET-MAD alone, about three times as hard and from another seed. In rev-vdW-DF2 its top was over 0.1 eV lower (about 14% of a typical barrier) in 24, and that much higher in 11. Only 10 of the lower ones were converged saddles that lead to the products, and those were at most 0.5 eV lower.", "As a test of the program alone, VASP made r²SCAN+rVV10 single points on the same structures for 1099 steps of smaller fragments without spin. Its barriers differed from our DFT code's by a mean 0.004 eV (0.6% of their mean size), and by at most 0.03."], "outcome": "The top is a saddle that was converged on DFT's forces, with a negative curvature along its mode. DFT relaxations from its two sides gave the structures before and after it. Those could stop at 0.05 eV/Å, so either may be a shelf and no true minimum.", "top_above_the_reactants_eV": {"rev-vdW-DF2": 0.55, "r²SCAN+rVV10": 0.48, "optB88-vdW": 0.64, "RPBE": 0.57, "range": "0.16 eV, 29% of their mean size (0.16 eV without RPBE)"}, "reaction_energy_eV": {"rev-vdW-DF2": 0.23, "r²SCAN+rVV10": 0.14, "optB88-vdW": 0.31, "RPBE": 0.18, "range": "0.17 eV, 79% of their mean size (0.17 eV without RPBE)", "signs": "agree"}, "rates": {"about": "By transition-state theory, at kT/h over the highest in free energy of the top and the two sides, with no tunnelling, diffusion or count of equivalent paths. Where two fragments meet, a constant is per site, and is to be multiplied by both coverages. The adsorbate's atoms vibrate harmonically on a rigid slab, with imaginary modes and those under 50 cm⁻¹ raised to that, which understates the entropy of what is loosely bound.", "°C": [200, 300, 400], "forward": {"rev-vdW-DF2_zero_point_change_to_the_top_eV": -0.1, "rev-vdW-DF2_prefactor_over_the_top_at_300_°C_per_s": "9.7e+12", "log10_rate_constant_per_s": {"rev-vdW-DF2": [8.2, 9.1, 9.7], "r²SCAN+rVV10": [8.9, 9.7, 10.2], "optB88-vdW": [7.2, 8.3, 9.1], "RPBE": [8.0, 8.9, 9.6], "range": [1.7, 1.4, 1.1], "range_without_RPBE": [1.7, 1.4, 1.1]}}, "backward": {"rev-vdW-DF2_zero_point_change_to_the_top_eV": -0.06, "rev-vdW-DF2_prefactor_over_the_top_at_300_°C_per_s": "2.1e+13", "log10_rate_constant_per_s": {"rev-vdW-DF2": [10.5, 11.1, 11.5], "r²SCAN+rVV10": [10.3, 10.9, 11.3], "optB88-vdW": [10.4, 11.0, 11.4], "RPBE": [9.8, 10.5, 10.9], "range": [0.7, 0.6, 0.6], "range_without_RPBE": [0.2, 0.2, 0.2]}}}, "in_rev-vdW-DF2": {"apart": {"SiH2N(C(CH3)(NCH3))(CH3)*": "N to 1 Cu; Si to 3 Cu", "SiHN(C(CH3)(NCH3))(CH3)*": "N to 1 Cu; Si to 3 Cu", "H*": "H to 3 Cu"}, "along_the_path": {"before": {"eV_against_the_top_on_the_structures_mesh": -0.52, "parting_Si16–H17_Å": 1.5, "bonded": "N to 1 Cu; Si to 3 Cu"}, "top": {"eV_against_the_top_on_the_structures_mesh": 0.0, "parting_Si16–H17_Å": 2.21, "bonded": "N to 1 Cu; Si to 3 Cu; H to 1 Cu"}, "after": {"eV_against_the_top_on_the_structures_mesh": -0.17, "parting_Si16–H17_Å": 3.04, "bonded": "N to 1 Cu; Si to 3 Cu; H to 3 Cu"}}, "at_the_top": {"bonds_to_the_slab_Å": {"N5–Cu(s)": [2.06], "Si16–Cu(s)": [2.26, 2.31, 2.61], "H17–Cu(s)": [1.6]}, "own_bonds_Å": {"C1–N5": 1.46, "N5–C6": 1.32, "C6–C7": 1.51, "C6–N11": 1.37, "N11–C12": 1.47, "N11–Si16": 1.83, "Si16–H18": 1.51}, "bader_charge_e": -0.03, "bader_charges_e": {"C1": 0.32, "N5": -1.12, "C6": 1.02, "C7": 0.01, "N11": -1.41, "C12": 0.32, "Si16": 1.54}, "work_function_eV": {"clean": 5.02, "with_it": 3.54}, "d_band_centre_of_the_bonded_atoms_when_clean_eV": -2.44, "largest_move_of_a_slab_atom_Å": 0.23, "wavenumbers_cm-1": "594i 45 54 59 83 119 131 163 177 211 222 233 254 278 285 342 403 423 466 519 534 645 770 827 960 999 1022 1073 1085 1104 1117 1158 1331 1355 1374 1406 1414 1421 1430 1439 1439 1448 1459 1527 2049 2870 2912 2934 2950 2964 2976 2993 3004 3077", "structure_Å": "C1 0.00 0.00 2.86; H2 0.80 -0.73 2.64; H3 -0.16 0.04 3.95; H4 -0.93 -0.39 2.40; N5 0.28 1.32 2.29; C6 1.03 2.14 2.98; C7 1.94 1.67 4.09; H8 1.97 0.58 4.16; H9 1.63 2.08 5.07; H10 2.96 2.02 3.90; N11 1.06 3.48 2.69; C12 2.01 4.36 3.37; H13 3.05 4.09 3.12; H14 1.85 5.39 3.01; H15 1.88 4.35 4.46; Si16 -0.27 4.39 1.82; H17 -2.15 3.39 1.26; H18 -1.02 4.91 3.01; Cu(s) 0.13 1.36 0.23; Cu(s) -1.22 3.53 -0.03; Cu(s) 1.42 3.61 -0.02; Cu(s) 0.15 5.82 0.06"}}, "run_times": ["a search for a fragment's poses with the learned potential PET-MAD (82 atoms): 1,882 s on 16 vCPUs (Intel Xeon).", "a search for a step's saddles with the learned potential PET-MAD (82 atoms): 972 s on 16 vCPUs (Intel Xeon).", "rev-vdW-DF2 search for a saddle and its ends in our DFT code, with the learned potential PET-MAD choosing the steps, 2 runs (82 atoms): 655 to 2,127 s each on 16 vCPUs (Intel Xeon).", "rev-vdW-DF2 relaxation of a slab in our DFT code (64 atoms): 33 s on 16 vCPUs (AMD EPYC).", "rev-vdW-DF2 single point on a slab in our DFT code, with a search for lower electronic states, 3 runs (64 to 82 atoms): 22 to 405 s each on 16 vCPUs (AMD EPYC).", "r²SCAN+rVV10 single point on a slab in our DFT code, with a search for lower electronic states, 2 runs (64 to 82 atoms): 210 to 436 s each on 16 vCPUs (AMD EPYC, Intel Xeon).", "optB88-vdW single point on a slab in our DFT code, with a search for lower electronic states, 2 runs (64 to 82 atoms): 73 to 93 s each on 16 vCPUs (AMD EPYC, Intel Xeon).", "RPBE single point on a slab in our DFT code, with a search for lower electronic states, 2 runs (64 to 82 atoms): 50 to 109 s each on 16 vCPUs (AMD EPYC, Intel Xeon).", "searches for saddles and their ends with a learned potential, and not DFT (82 atoms): 16 s on one shared H100.", "rev-vdW-DF2 force constants of an adsorbate by finite differences in our DFT code, 3 runs (82 atoms): 493 to 2,256 s each on 16 vCPUs (AMD EPYC, Intel Xeon)."]}